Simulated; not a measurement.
{"formula": "HoCoO3", "space_group": "Pnma", "property": "relaxed structure and ground state", "method": {"name": "LAK", "program": "VASP 6.6.1", "in_general": "The crystal is relaxed with density functional theory in VASP, a plane-wave PAW code, using LAK, a meta-GGA functional, with spin. DFT starts from a learned potential's guess (PET-MAD or PET-OMat) where that lies near the starting structure, and from the starting structure too where the guess goes far. A few collinear magnetic orders are tried wherever a moment survives, and the relaxation keeps the starting symmetry unless such an order lowers it. All this is at 0 K, for perfectly ordered crystals, without zero-point energy, spin–orbit coupling, a Hubbard U or long-range dispersion forces. VASP gives the energies, forces and stresses, and our own optimiser moves the atoms and the cell, with the stress corrected for the finite cutoff.", "caveats": ["Holding 4f in the core can leave false steps in formation energy against La and Lu, which keep it in the valence. We haven't measured them in LAK. A frozen 4f shell overstates the lanthanides' contraction. In our r²SCAN tests against measured cells, insulators' volumes were typically 2% too large with Pr or Nd and 1 to 2% too small with Dy to Tm, against 0.5% too large with Y, La or Lu.", "Our PAW files hold the 4f electrons of Ho in the core, as those of a trivalent ion, so its 4f moments and levels are left out unless a method treats that shell by name."]}, "notes": ["Ho is calculated as trivalent, with its 4f electrons held in the core, so their moment and levels are left out.", "Holding 4f in the core can leave false steps in formation energy against La and Lu, which keep it in the valence. We haven't measured them in LAK. A frozen 4f shell overstates the lanthanides' contraction. In our r²SCAN tests against measured cells, insulators' volumes were typically 2% too large with Pr or Nd and 1 to 2% too small with Dy to Tm, against 0.5% too large with Y, La or Lu."], "structure": {"cell": {"a": 5.458, "b": 7.427, "c": 5.165}, "sites": [["Ho", "4c", 0.0698, 0.25, 0.4815], ["Co", "4a", 0, 0, 0], ["O", "4c", 0.4687, 0.25, 0.603], ["O", "8d", 0.1984, 0.552, 0.693]], "relaxed_in": "LAK", "starting_structure": "a measured one from the Crystallography Open Database", "before_relaxation": {"space_group": "Pnma", "cell": {"a": 5.416, "b": 7.375, "c": 5.144}, "sites": [["Ho", "4c", 0.068, 0.25, 0.482], ["Co", "4a", 0, 0, 0], ["O", "4c", 0.4747, 0.25, 0.5957], ["O", "8d", 0.1999, 0.5485, 0.6952]]}}, "values": {"volume_Å3_per_atom": 10.47, "density_g_per_cm3": 8.62, "formation_energy_eV_per_atom": -2.666, "band_gap_eV": 1.5, "least_direct_gap_eV": 1.5, "magnetic_order_without_4f_moments": "none"}, "measured": ["Measured at an unlisted temperature: a = 5.416 Å, b = 7.375 Å and c = 5.144 Å (Alonso et al., Journal of Materials Chemistry 16, 1555, 2006; COD 7221402). The relaxed volume is 1.9% larger. In the measured cell, the relaxed fractional coordinates put every atom within 0.05 Å of its measured place."], "notes_on_the_results": {"notes": ["Relaxed HoCoO₃: space group Pnma, 20 atoms in the primitive cell, 10.47 Å³ per atom, 8.62 g/cm³", "Neighbours: Ho has 8 O at 2.22 to 2.59 Å [1 more O at 3.07 Å]. Co has 6 O (2 at 1.94 and 4 at 1.96 Å) [CoO₆ octahedron]. O1 has 2 Co at 1.94 Å (147° apart) and 2 Ho at 2.22 and 2.27 Å. O2 has 2 Co at 1.96 Å (147° apart) and 3 Ho (1 at 2.26, 1 at 2.45 and 1 at 2.59 Å). The shortest Ho–Co distance is 3.00 Å, Ho–Ho 3.63 Å and Co–Co 3.71 Å.", "Formation energy: −2.666 eV per atom, from hcp Ho (space group P6_3/mmc, with weak ferromagnetic 5d moments in LAK), ferromagnetic fcc Co (space group Fm-3m; LAK puts this form 66 meV per atom lower than hcp Co) and O₂ molecules.", "Magnetism: no moments. Ho's 4f moment is left out, since its 4f electrons are held in the core.", "This is the lowest state found from 29 collinear starts. On one structure close to the final one, rougher runs with fewer k-points give the states these energies in meV per Co, by the share of Co–Co pairs that are opposed: all at 3.71 Å and all at 3.76 Å (2.9 μB on Co), −43; parallel (1.9 μB on Co), 0; all at 3.71 Å and half at 3.76 Å (2.9 μB on Co), +43; none at 3.71 Å and all at 3.76 Å (2.9 μB on Co), +65. With each relaxed and with the full k-points, this state lies 346 meV per Co below parallel spins. The list leaves out further states, from +112 up. In the list, the state at 0 is a metal.", "Band gap (LAK): 1.50 eV, direct, at Γ. The valence bands are as high at the zone-boundary point k = (0.5, 0, 0.5), to within 0.01 eV. Here k is in the reciprocal axes of the conventional cell."]}, "run_times": {"this_calculation": ["VASP, LAK single point, 12 runs (20 atoms): from 8.1 min (54 k-points, light settings) to 3.7 h (72 k-points, spin-polarised, light settings) on 4 vCPUs, summing to 13 h.", "VASP, LAK single point, 29 runs (spin-polarised): from 3.7 min (20 atoms, 54 k-points, light settings) to 4.7 h (40 atoms, 24 k-points, light settings) on 16 vCPUs, summing to 23 h.", "The learned potential PET-OMat, finite-difference Hessian to precondition DFT's relaxation, 12 runs: from 9 s (20 atoms) to 19 s (40 atoms) on 4 vCPUs, summing to 2.8 min.", "VASP, LAK relaxation, 9 runs (20 atoms): from 9.6 min (54 k-points, 3 steps) to 4.7 h (72 k-points, spin-polarised, 18 steps) on 16 vCPUs (AMD EPYC), summing to 12 h.", "VASP, LAK relaxation, 3 runs (spin-polarised): from 64 min (40 atoms, 3×3×3 k-mesh, 3 steps) to 5.0 h (40 atoms, 3×3×3 k-mesh, 15 steps) on 32 vCPUs (AMD EPYC), summing to 8.1 h.", "VASP, LAK single point with band energies (20 atoms, 54 k-points, bands at 101 k-points): 12 min on 16 vCPUs (AMD EPYC).", "Together these used 864 vCPU-hours."]}}